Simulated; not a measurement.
{"material": "amorphous SiO₂/largely crystalline HfO₂ with an oxide layer of Ac", "family": "dipole layers between amorphous silica and largely crystalline hafnia", "design": {"dopant": "Ac", "codopant": null, "share": 50}, "added_cations_1e14_per_cm2": {"Ac": 7.26}, "method": "Learned potentials made this structure. NEP89 quenched the two films, and PET-MAD relaxed them, and then, with every mass set to 25 u, melted the middle of the stack at 5000 K, held it at 3200 K for 4.5 ps, cooled it to 1400 K in 9 ps and then to 100 K, and relaxed it. r²SCAN at 500 eV (PAW, Γ point, dipole correction) then relaxed it for up to 12 steps, towards 0.12 eV/Å. Atoms tagged 0 stayed where the potentials put them, and those tagged 2 moved as one body. The undoped stacks' and crystalline oxides' values were calculated beforehand in the DFT code, with the same PAW files. A threshold shift is the vacuum step of a blank, which is the same stack with a layer of HfO₂, less this stack's.", "check_against_measurements": "This method missed its check: for six elements, differences between mean shifts were 0.32 V off, where 0.25 was allowed and predicting no change gives 0.44. That supports a large change's direction, and not its size. The other quantities are unchecked. No measured shift was compared for Ac.", "limits": "There is no silicon channel, gate metal or fixed charge, and the layer was put at the interface by hand. The potentials have no explicit long-range electrostatics. PET-MAD's energies favour large dipoles more than r²SCAN's do, so it probably exaggerates differences between layers. The slab's free faces can set its gap. The melt's height is fixed by an assumed volume for each oxide, which the added thickness mostly repeats.", "note": "This is one small glass. Its step scatters from glass to glass by 0.6 to 1.2 V, depending on the layer, so only the mean of many is a prediction. A state's shares are as the DFT code divides it among the atoms, and another division would give other shares.", "zero_of_the_shifts": "The blank only adds HfO₂ to HfO₂, which should shift nothing, yet its vacuum step lies 0.26 ± 0.05 V from that of the stack with no layer, for an unknown cause. So the zero of these shifts is unsure by about that much, and those from the blank were mostly more negative than the measured ones.", "threshold_shift_of_all_cells_V": {"mean": -0.705, "standard_error": 0.076, "cells": 128, "mean_from_the_stack_with_no_layer": -0.44}, "r2SCAN": {"vacuum_step_hafnia_less_silica_eV": -0.91, "slab_gap_eV": 4.166, "highest_filled_state_shares": {"O": 0.94, "Si": 0.01, "Hf": 0.0, "Ac": 0.05}, "lowest_empty_state_shares": {"O": 0.47, "Si": 0.01, "Hf": 0.46, "Ac": 0.06}, "threshold_shift_V": -0.517, "largest_force_left_eV_per_angstrom": 0.106, "dopants": {"Ac": {"effective_coordination_number": 5.21, "oxygen_bond_angstrom": 2.51, "share_of_its_oxygens_on_Si": 0.57, "share_of_its_oxygens_on_Hf": 0.47}}, "Si_O_Si_bridges": 41, "oxygens_on_one_Si": 14, "O_O_bonds": 0}, "structure_from_the_learned_potentials": {"cell_angstrom": [10.5, 10.5, 30.0], "elements": "O Si Si Si O O O Si O O O Si Si O Si O Si Si Si O Si O O Si O O O Si Si O O O O O Si O O Si O O Si O O O O Si O O Si O O O O Si O Si O O O Si Si O O Si O O O O O O O O O O O O O O O Hf O O O Hf O O O Hf O O Hf O Hf O O O O Hf O O O Hf O O Hf O O Hf Hf Hf O O O Hf O Hf O O O O O Hf Hf Hf Hf O O O Hf Hf O O Hf O O O Hf Hf Hf O Hf O O O O O Ac O Ac O Ac Ac O O Ac Ac O O O O O Ac Ac O", "tags": "00111100000110111001000110100110001110100111110011010100111110001101111012212111111212121221211121122221122121122121221212122111122212221121222111111111111111111111", "positions_angstrom": [[3.377, 3.662, 5.904], [4.443, 4.417, 6.888], [7.263, 6.667, 9.0], [2.653, 2.692, 12.138], [8.608, 7.854, 13.607], [5.557, 3.869, 10.768], [4.053, 10.207, 8.353], [3.452, 9.07, 7.35], [10.32, 10.194, 5.718], [0.429, 7.787, 7.001], [9.6, 4.135, 7.216], [3.53, 10.234, 12.001], [5.135, 0.251, 9.409], [0.727, 4.237, 5.26], [6.775, 5.911, 16.51], [2.789, 1.082, 12.572], [1.284, 8.332, 11.299], [1.226, 7.245, 8.349], [0.24, 4.218, 8.334], [7.173, 4.33, 12.678], [5.361, 7.169, 6.832], [0.87, 9.965, 8.173], [9.397, 2.346, 5.227], [9.032, 9.146, 12.761], [0.604, 1.367, 10.052], [4.699, 8.564, 6.446], [10.279, 9.508, 19.145], [9.644, 3.925, 5.629], [10.428, 0.563, 8.848], [6.401, 5.178, 15.076], [9.107, 10.377, 9.456], [4.219, 6.012, 6.765], [7.773, 5.666, 7.86], [6.551, 6.678, 5.84], [10.45, 2.616, 10.894], [3.233, 2.797, 10.612], [10.265, 3.812, 9.808], [0.819, 9.331, 6.672], [3.338, 3.531, 13.278], [2.749, 7.837, 8.188], [1.814, 3.294, 6.107], [8.242, 7.919, 9.32], [2.427, 9.468, 11.102], [4.164, 9.472, 13.253], [5.42, 6.249, 12.21], [7.519, 4.226, 14.284], [6.019, 4.172, 6.495], [0.948, 5.666, 8.446], [7.939, 9.392, 9.881], [6.56, 10.004, 9.31], [9.992, 1.498, 7.594], [1.98, 7.269, 12.316], [1.41, 1.772, 5.697], [4.529, 3.16, 9.727], [2.364, 9.515, 6.222], [7.235, 5.285, 6.35], [7.444, 7.348, 16.062], [7.368, 2.656, 14.678], [0.813, 7.753, 9.868], [2.151, 7.029, 13.921], [6.281, 5.124, 11.514], [4.112, 3.984, 8.413], [5.928, 7.349, 8.36], [10.37, 1.303, 6.013], [7.184, 5.826, 10.369], [3.641, 6.865, 14.583], [1.483, 3.366, 7.705], [7.85, 9.392, 11.535], [4.764, 0.134, 11.002], [1.284, 5.723, 14.307], [5.328, 1.84, 9.2], [8.346, 4.826, 5.234], [1.779, 9.992, 17.21], [3.318, 5.329, 22.956], [10.316, 0.078, 22.952], [8.696, 3.965, 20.822], [6.816, 7.856, 22.765], [4.222, 4.245, 20.536], [1.574, 3.851, 20.245], [3.16, 7.829, 20.63], [3.366, 9.171, 19.153], [1.466, 1.392, 21.078], [5.249, 9.315, 16.585], [10.317, 3.855, 24.341], [0.723, 2.509, 15.771], [8.565, 2.561, 24.713], [7.914, 5.071, 17.297], [1.567, 1.191, 23.235], [1.49, 5.805, 17.109], [5.066, 7.813, 24.721], [3.318, 3.853, 24.338], [1.569, 9.16, 20.874], [5.068, 1.19, 23.235], [1.475, 8.261, 14.808], [3.175, 6.438, 19.043], [7.298, 1.878, 18.83], [3.315, 2.602, 22.752], [10.291, 8.138, 20.667], [5.142, 1.688, 21.001], [1.571, 5.001, 24.772], [3.317, 0.075, 22.949], [8.567, 6.447, 23.252], [1.566, 2.561, 24.706], [7.34, 7.206, 18.879], [1.234, 5.507, 19.08], [8.567, 10.258, 24.769], [10.318, 5.331, 22.96], [6.936, 8.076, 20.678], [10.316, 9.11, 24.348], [1.628, 10.455, 19.224], [5.096, 7.142, 20.953], [5.067, 2.56, 24.707], [10.309, 2.606, 22.754], [8.575, 0.176, 19.38], [5.067, 5.0, 24.771], [8.491, 5.445, 19.394], [10.308, 7.858, 22.766], [8.564, 7.814, 24.727], [10.167, 6.768, 19.107], [6.816, 2.604, 22.753], [6.633, 4.543, 19.58], [8.566, 1.194, 23.238], [6.923, 2.766, 20.618], [5.069, 6.442, 23.249], [6.818, 3.853, 24.34], [8.575, 9.274, 20.939], [8.208, 10.181, 17.346], [10.064, 4.22, 18.697], [6.896, 8.763, 17.517], [3.317, 9.109, 24.344], [6.819, 5.329, 22.957], [1.568, 10.256, 24.766], [10.349, 2.778, 20.527], [5.066, 10.256, 24.767], [1.564, 7.814, 24.719], [8.569, 5.002, 24.773], [4.822, 5.118, 18.919], [3.246, 2.568, 20.67], [6.817, 9.108, 24.347], [1.482, 6.618, 21.0], [1.567, 6.444, 23.249], [6.818, 0.076, 22.952], [3.315, 7.854, 22.764], [8.509, 6.691, 21.108], [10.214, 1.518, 18.932], [5.38, 6.346, 17.212], [9.974, 6.716, 15.489], [6.566, 9.629, 19.364], [3.154, 7.967, 16.956], [3.508, 1.61, 15.751], [9.2, 2.733, 16.842], [4.875, 1.247, 17.576], [4.362, 3.738, 17.639], [9.027, 2.265, 11.519], [7.256, 1.462, 12.559], [5.775, 7.783, 13.832], [10.487, 8.999, 12.038], [1.043, 2.97, 12.042], [8.861, 0.03, 13.575], [8.547, 1.445, 21.074], [8.97, 4.7, 14.759], [1.646, 0.463, 15.035], [2.745, 3.979, 15.549], [3.014, 1.485, 18.976]]}, "structure_after_r2SCAN": {"cell_angstrom": [10.5, 10.5, 30.0], "elements": "O Si Si Si O O O Si O O O Si Si O Si O Si Si Si O Si O O Si O O O Si Si O O O O O Si O O Si O O Si O O O O Si O O Si O O O O Si O Si O O O Si Si O O Si O O O O O O O O O O O O O O O Hf O O O Hf O O O Hf O O Hf O Hf O O O O Hf O O O Hf O O Hf O O Hf Hf Hf O O O Hf O Hf O O O O O Hf Hf Hf Hf O O O Hf Hf O O Hf O O O Hf Hf Hf O Hf O O O O O Ac O Ac O Ac Ac O O Ac Ac O O O O O Ac Ac O", "tags": "00111100000110111001000110100110001110100111110011010100111110001101111012212111111212121221211121122221122121122121221212122111122212221121222111111111111111111111", "positions_angstrom": [[3.377, 3.662, 5.904], [4.443, 4.417, 6.888], [7.262, 6.67, 9.006], [2.565, 2.724, 12.109], [8.298, 7.899, 13.566], [5.562, 3.832, 10.707], [4.053, 10.207, 8.353], [3.452, 9.07, 7.35], [10.32, 10.194, 5.718], [0.429, 7.787, 7.001], [9.6, 4.135, 7.216], [3.344, 10.244, 11.95], [5.1, 0.246, 9.425], [0.727, 4.237, 5.26], [6.176, 5.864, 16.45], [2.628, 1.105, 12.481], [1.105, 8.322, 11.26], [1.226, 7.245, 8.349], [0.24, 4.218, 8.334], [7.011, 4.385, 12.656], [5.361, 7.169, 6.832], [0.87, 9.965, 8.173], [9.397, 2.346, 5.227], [8.846, 9.148, 12.736], [0.582, 1.384, 10.045], [4.699, 8.564, 6.446], [9.411, 9.488, 18.99], [9.644, 3.925, 5.629], [10.428, 0.563, 8.848], [5.898, 5.14, 14.98], [9.093, 10.376, 9.418], [4.219, 6.012, 6.765], [7.773, 5.666, 7.86], [6.551, 6.678, 5.84], [10.388, 2.629, 10.872], [3.179, 2.83, 10.591], [10.224, 3.818, 9.78], [0.819, 9.331, 6.672], [3.222, 3.567, 13.253], [2.749, 7.837, 8.188], [1.814, 3.294, 6.107], [8.218, 7.938, 9.319], [2.235, 9.47, 11.06], [3.916, 9.464, 13.203], [5.198, 6.235, 12.01], [7.091, 4.217, 14.278], [6.019, 4.172, 6.495], [0.948, 5.666, 8.446], [7.908, 9.42, 9.856], [6.531, 10.034, 9.281], [9.992, 1.498, 7.594], [1.757, 7.224, 12.245], [1.41, 1.772, 5.697], [4.489, 3.147, 9.723], [2.364, 9.515, 6.222], [7.235, 5.285, 6.35], [6.869, 7.302, 16.001], [6.907, 2.638, 14.603], [0.706, 7.762, 9.807], [1.706, 6.945, 13.849], [6.175, 5.14, 11.448], [4.112, 3.984, 8.413], [5.928, 7.349, 8.36], [10.37, 1.303, 6.013], [7.164, 5.833, 10.366], [3.166, 6.763, 14.555], [1.483, 3.366, 7.705], [7.731, 9.469, 11.491], [4.635, 0.097, 10.982], [0.769, 5.68, 14.171], [5.282, 1.826, 9.209], [8.346, 4.826, 5.234], [0.998, 9.913, 17.073], [2.504, 5.38, 22.838], [9.503, 0.129, 22.835], [7.905, 3.977, 20.742], [6.003, 7.907, 22.648], [3.603, 4.137, 20.465], [0.863, 3.881, 20.198], [2.382, 7.879, 20.504], [2.644, 9.211, 19.042], [0.667, 1.434, 21.012], [4.64, 9.232, 16.466], [9.504, 3.906, 24.224], [0.113, 2.427, 15.65], [7.752, 2.612, 24.595], [7.25, 5.0, 17.273], [0.753, 1.242, 23.118], [0.832, 5.741, 17.046], [4.252, 7.864, 24.603], [2.504, 3.904, 24.221], [0.75, 9.181, 20.679], [4.255, 1.242, 23.118], [1.015, 8.201, 14.694], [2.452, 6.44, 18.986], [6.463, 1.922, 18.776], [2.502, 2.653, 22.634], [9.482, 8.158, 20.524], [4.337, 1.616, 20.92], [0.757, 5.052, 24.655], [2.503, 0.126, 22.832], [7.753, 6.498, 23.135], [0.753, 2.612, 24.588], [6.65, 7.244, 18.772], [0.501, 5.503, 19.001], [7.754, 10.309, 24.652], [9.504, 5.382, 22.842], [6.154, 8.098, 20.54], [9.502, 9.162, 24.23], [0.807, 10.447, 19.004], [4.312, 7.177, 20.861], [4.253, 2.611, 24.59], [9.496, 2.657, 22.637], [7.762, 0.227, 19.314], [4.254, 5.051, 24.653], [7.763, 5.436, 19.301], [9.494, 7.909, 22.649], [7.751, 7.866, 24.61], [9.431, 6.765, 18.969], [6.002, 2.655, 22.635], [5.888, 4.641, 19.508], [7.753, 1.245, 23.12], [6.078, 2.845, 20.512], [4.256, 6.494, 23.131], [6.005, 3.904, 24.223], [7.773, 9.308, 20.855], [7.446, 10.341, 17.218], [9.363, 4.187, 18.697], [6.296, 8.782, 17.378], [2.504, 9.16, 24.227], [6.005, 5.38, 22.84], [0.755, 10.307, 24.649], [9.588, 2.808, 20.431], [4.252, 10.307, 24.65], [0.751, 7.866, 24.602], [7.755, 5.053, 24.656], [4.064, 5.108, 18.833], [2.461, 2.537, 20.55], [6.004, 9.16, 24.229], [0.694, 6.658, 20.898], [0.754, 6.495, 23.132], [6.004, 0.127, 22.835], [2.501, 7.905, 22.646], [7.733, 6.726, 21.004], [9.465, 1.492, 18.882], [4.754, 6.244, 17.122], [9.499, 6.721, 15.483], [5.815, 9.638, 19.21], [2.548, 7.932, 16.844], [2.882, 1.532, 15.661], [8.586, 2.649, 16.725], [4.143, 1.125, 17.566], [3.605, 3.692, 17.626], [8.957, 2.269, 11.446], [7.14, 1.504, 12.467], [5.324, 7.669, 13.79], [10.284, 8.951, 11.975], [0.957, 3.015, 12.019], [8.834, 0.044, 13.558], [7.731, 1.492, 20.979], [8.498, 4.654, 14.88], [1.006, 0.408, 14.808], [2.18, 3.904, 15.449], [2.159, 1.484, 18.862]]}, "run_times": ["melt and quench of 2 cells with the learned potential PET-MAD, 64 runs (164 atoms): 2,915 to 5,634 s each on 4 vCPUs (AMD EPYC, Intel Xeon).", "r²SCAN relaxation, 128 runs (164 atoms): 361 to 2,056 s each on 16 vCPUs (AMD EPYC, Intel Xeon).", "HSE06 single point, 4 runs (164 atoms): 862 to 1,192 s each on 16 vCPUs (AMD EPYC)."]}